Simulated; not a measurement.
{"formula": "CaCrNpO6", "space_group": "P-31c", "property": "magnetic ground state among collinear orders", "method": {"name": "r²SCAN+U (U = 1 eV on Cr and 1 eV on Np)", "program": "dft", "known_error": "On oxides and halides with a U in our tests, it told rightly whether a magnet has a net moment or is an antiferromagnet in 158 of 184, missed measured ordered moments by 0.3 μB on average, and gave an order to 10 of 11 that really have none."}, "notes": ["The moments are spins alone, and a site's is that within a sphere whose radius is about 0.4 of its atom's shortest bond.", "The values with spin–orbit coupling rest on a further run, with no atom moved and the spins started along c. All the others leave it out.", "The ground state's two gaps alone don't show whether spin–orbit coupling has inverted the bands.", "In our tests on oxides, the gap in r²SCAN with a U missed measured ones by 0.5 eV on average, and was about as often too wide as too narrow.", "With spin–orbit coupling a gap in r²SCAN+U is usually too narrow, unless the bands are inverted, so it needn't be nearer the real one than the gap without."], "caution": "Some of these results are doubtful; see the notes after them.", "structure": {"cell": {"a": 5.283, "c": 9.926}, "sites": [["Ca", "2b", 0, 0, 0], ["Cr", "2c", "1/3", "2/3", 0.25], ["Np", "2d", "2/3", "1/3", 0.25], ["O", "12i", 0.0052, 0.3636, 0.143]], "relaxed_in": "r²SCAN+U (U = 1 eV on Cr and 1 eV on Np)", "starting_structure": "a calculated one from the Alexandria database"}, "values": {"magnetic_order": "ferromagnetic", "kind_of_order_is_decided_in_this_method": false, "net_moment_μB_per_formula_unit": 3.0, "magnetisation_T": 0.29, "site_moments_μB": {"Cr": 2.34, "Np": 0.23}, "with_spin_orbit": {"sizes_of_spin_moments_μB": {"Cr": 2.34, "Np": 0.19}, "net_spin_moment_μB_per_formula_unit": 2.97}, "without_it_on_the_same_k_points": {"sizes_of_spin_moments_μB": {"Cr": 2.34, "Np": 0.23}, "net_spin_moment_μB_per_formula_unit": 3.0}, "list_of_orders": [{"order": "parallel spins", "energy_meV_per_magnetic_atom": 0}, {"order": "spins opposed in none of the Cr–Cr pairs at 5.28 Å and half at 5.83 Å", "energy_meV_per_magnetic_atom": 0.3}, {"order": "spins opposed in none of the Cr–Cr pairs at 5.28 Å and all at 5.83 Å", "energy_meV_per_magnetic_atom": 0.5}, {"order": "spins opposed in 2/3 of the Cr–Cr pairs at 5.28 Å and 1/3 at 5.83 Å", "energy_meV_per_magnetic_atom": 4.1}]}, "ground_state": {"method": "r²SCAN+U", "program": "dft", "energy_above_hull_meV_per_atom": 148}, "notes_on_the_results": {"notes": ["By their coarse meshes of k-points, the list's energies can be several meV off.", "The magnetic order is undecided, since the lowest states are too close to rank with confidence. One of them has opposed spins and no net moment, and the values are for another.", "This is the lowest state found from seven collinear starts. The list's distances and energies, per Cr, are from rougher runs with fewer k-points, on the structure relaxed from parallel spins. With the full k-points, and relaxed only where that promised a gain, the best other state lies 0.3 meV per Cr higher. The gap depends on the order: in r²SCAN+U and on the same k-points, another state, with opposed spins and no net moment, has a gap that is 0.06 eV wider. In the rougher runs, an opposed order at +0.5 meV per Cr has a gap in r²SCAN+U that is 0.12 eV wider than parallel spins'. The list leaves out further states, from +4.2 up.", "The electrons with a U may settle in several states, and this is the lowest that a search found in this cell."]}}